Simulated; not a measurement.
{"formula": "HfZr4Fe5", "space_group": "P4/mmm", "property": "altermagnetism and spin splitting", "method": {"name": "r²SCAN", "program": "dft", "known_error": "Its classing of a given order agreed with a second analysis for all 137 antiferromagnets in our tests, so it is as sure as the calculated order and structure."}, "notes": ["The values leave out spin–orbit coupling.", "The remaining notes are on the crystal's structure and ground state.", "r²SCAN puts the magnetic metals Cr, Fe and Co too low in energy beside many of their compounds, so one that has been made can seem unstable, most of all where that element is among its competing phases.", "r²SCAN can give a metal moments that are too large, or that the real one lacks, and can choose the wrong order."], "structure": {"cell": {"a": 3.19, "c": 15.711}, "sites": [["Hf", "1a", 0, 0, 0], ["Zr", "2g", 0, 0, 0.1987], ["Zr", "2g", 0, 0, 0.3996], ["Fe", "1d", 0.5, 0.5, 0.5], ["Fe", "2h", 0.5, 0.5, 0.0984], ["Fe", "2h", 0.5, 0.5, 0.2992]], "relaxed_in": "r²SCAN", "starting_structure": "a calculated one from the Alexandria database"}, "values": {"is_altermagnet": false, "largest_spin_moment_within_a_sphere_μB": 1.44}, "ground_state": {"method": "r²SCAN", "program": "dft", "energy_above_hull_meV_per_atom": 118, "magnetic_order": "antiferromagnetic"}, "notes_on_the_results": {"notes": ["In the calculated order, spins are opposed in all of the Fe2–Fe2 pairs at 3.09 Å and in all of the Fe2–Fe3 pairs at 3.15 Å. An element's sites are numbered as they come in the structure. The real crystal's pattern can be another.", "It isn't an altermagnet, since a translation takes one spin's atoms to the other's, which makes the two spins' bands the same at every k-point. None of the orders that were searched is one."]}}